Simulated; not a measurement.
{"formula": "NbO(AsO4)", "space_group": "P4/n", "property": "point defect", "of": {"defect": "interstitial As"}, "method": {"name": "DD-RSH-CAM supercell at one k-point, with the atoms held where r²SCAN left them after a search in PBEsol, and corrected for its size", "program": "VASP 6.6.1, with our DFT code for the band gap and the permittivities, and pydefect 0.10.1 for the correction"}, "notes": ["Charges from +5 to +1 were calculated, in a supercell of 84 atoms whose images lie 10.1 Å apart. There, at one mean-value k-point, away from Γ, VASP relaxed 19 defect structures with PBEsol, and then, with r²SCAN, the best at each charge that the defect held. A relaxation stops, often at its first step in the second functional, once it is predicted to gain under 4 meV more in the first or 8 meV in the second, and that gain is counted. One that runs out of steps may have up to 50 meV left. The size correction (after Kumagai and Oba) uses a static permittivity of 7.8 to 16.2 by axis.", "Each charge's spin was chosen at a k-point that splits degenerate levels, and in PBEsol unless another came close there, so a higher one may be the true one. Only its likeliest places were calculated, so a lower one may have been missed. Only the nearest neighbours are listed, so longer bonds may be left out.", "The remaining notes are on the crystal's structure and ground state.", "In a wide-gap oxide of Ti, V, Nb, Ta, Mo or W, the gap in r²SCAN is typically 0 to 15% below the measured edge of absorption, by our tests."], "caution": "Some of these results are doubtful; see the notes after them.", "structure": {"origin_choice": 2, "cell": {"a": 6.569, "c": 4.083}, "sites": [["Nb", "2c", 0.25, 0.25, 0.2932], ["As", "2a", 0.25, 0.75, 0], ["O", "2c", 0.25, 0.25, 0.7257], ["O", "8g", 0.0464, 0.6974, 0.7675]], "relaxed_in": "r²SCAN", "starting_structure": "a calculated one, made by putting other elements into a structure from the Materials Project or the Crystallography Open Database and relaxing it with the learned potential PET-OMat"}, "values": {"host_band_gap_eV": 6.33, "stable_charges": null, "transition_levels": [{"charges": "+5/+3", "above_valence_band_eV": 3.61, "below_conduction_band_eV": 2.72}, {"charges": "+3/+2", "above_valence_band_eV": 4.59, "below_conduction_band_eV": 1.74}, {"charges": "+2/+1", "above_valence_band_eV": 4.59, "below_conduction_band_eV": 1.74}, {"charges": "+1/0", "above_valence_band_eV": null, "below_conduction_band_eV": null}]}, "ground_state": {"method": "r²SCAN", "program": "our DFT code", "energy_above_hull_meV_per_atom": 0, "magnetic_order": "none"}, "notes_on_the_results": {"notes": ["VASP then ran DD-RSH-CAM on five of the defect's structures and on the perfect cell, with the atoms held. Those are the states that were stable in r²SCAN or might become so, and the hybrid hasn't tested any other charge. The valence-band top is the perfect cell's highest level, moved by r²SCAN's step from its k-point to the true top, and the gap of 6.3 eV is DD-RSH-CAM's by our DFT code. DD-RSH-CAM's share of exact exchange falls from 100% at short range to 25% at long range, which is the inverse of the crystal's electronic permittivity, and is half way between at 0.3 Å. Where a band edge is made of d levels whose shell isn't full, DD-RSH-CAM's gap can be far too wide: by 1 to 3 eV in the monoxides from MnO to NiO (Liu et al., 2020, J. Phys.: Condens. Matter 32, 015502). In our tests it is 0.7 eV too wide in TiO₂, whose shell is empty, and in LiCoO₂, whose cobalt has no moment, it is 6.5 eV where HSE06 gives 4.2.", "The study in r²SCAN has these doubts. No charge more negative than +1 was calculated. The defect may rearrange again to take more carriers, so which of those are stable isn't known. The hybrid ran only on its structures, so a level beside a charge of 0 isn't settled here either.", "As the Fermi level rises through the gap, the defect's charge seems to go from +5 to +3, then +2, then +1, then 0. (+5/+3) lies 3.61 eV above the valence-band top and 2.72 eV below the conduction-band bottom. It takes more than one electron at once (negative U), and there the charge +4 lies 1.00 eV higher. (+3/+2) lies 4.59 eV above the valence-band top and 1.74 eV below the conduction-band bottom. (+2/+1) lies 4.59 eV above the valence-band top and 1.74 eV below the conduction-band bottom. (+1/0) isn't settled: at a charge of 0, its electron might trap itself in so polar a crystal, and no distortion that would trap it was calculated. It isn't known whether the defect can turn negative.", "Counting from the valence-band top, the study from r²SCAN's energies, in HSE06's gap of 4.8 eV, has (+5/+3) at 2.39 eV; (+3/+1) at 3.52 eV; (+1/0) not settled. That puts (+5/+3) 2.45 eV and (+3/+1) 1.32 eV below HSE06's conduction-band bottom. Not all of that study's levels are settled.", "At a charge of +3, it has 4 O at 1.80 to 2.03 Å. At a charge of +2, with one unpaired electron and 76% of the atoms' spin on one Nb, it has 4 O at 1.78 to 2.04 Å. At a charge of +1, it has 3 O at 1.77 to 2.13 Å. At a charge of +5, it has 6 O at 1.77 to 1.92 Å, and 2 O atoms have moved 0.8 Å towards it.", "At a charge of +5, DD-RSH-CAM leaves a force of 1.5 eV/Å, net of any in the perfect cell, on an atom, so that state might gain up to some tenths of an eV by relaxing.", "At a charge of +5 the correction for the cell's size is 3.6 eV. It takes the charge as a point, and hasn't been tested here at so high a charge, so what rests on that state is less sure than usual.", "The charge +2 is stable by only 0.01 eV, which is within this method's error, so it may not be stable at all."], "on_the_method": {"known_error": "This sort of defect wasn't checked systematically, but donors' levels deeper than 0.1 eV were 0.4 eV from measured ones on average, and anion vacancies' 0.2 eV."}}, "run_times": {"this_property": ["Our DFT code, r²SCAN DFPT permittivity and Born charges with their ground state (14 atoms, 48 k-points, further k-points of its own for the field's response): 22 s on 4 vCPUs (AMD EPYC 9R45).", "Our DFT code, RPA@r²SCAN dielectric matrix at one q-point with its ground state (14 atoms, 2 k-points, 735 empty bands, 150 eV screening cutoff): 11 s on 16 vCPUs (AMD EPYC).", "Our DFT code, DD-RSH-CAM single point (14 atoms, 45 k-points): 21 s on 16 vCPUs (AMD EPYC).", "Our DFT code, DD-RSH-CAM's screened stand-in single point with band energies (14 atoms, 45 k-points, bands at 2 k-points): 46 s on 16 vCPUs (Intel Xeon).", "Our DFT code, r²SCAN single point (14 atoms, 48 k-points): 6 s on 4 vCPUs (AMD EPYC).", "Our DFT code, HSE06 single point with band energies (14 atoms, 45 k-points, bands at 2 k-points): 24 s on 16 vCPUs (Intel Xeon).", "Our DFT code, r²SCAN single point with band energies (14 atoms, 128 k-points, bands at 4 k-points): 11 s on 4 vCPUs (Intel Xeon).", "Our DFT code, r²SCAN DFPT Γ-point phonons, permittivity and Born charges with their ground state (14 atoms, 48 k-points, further k-points of its own for the field's response): 87 s on 4 vCPUs (AMD EPYC).", "pydefect, finite-size charge corrections, 29 runs: 2 to 4 s each on 4 vCPUs, summing to 70 s.", "Its runs, timed or not, include those on the perfect crystal, and the semilocal search for the defect's structures."]}}